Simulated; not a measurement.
{"formula": "AgMn2Se4", "space_group": "Fd-3m", "property": "orbital make-up of the electronic states", "method": {"name": "r²SCAN, with Löwdin's projections of the states", "program": "our DFT code", "known_error": "In our tests on 61 crystals, our DFT code and VASP agreed within 0.05 eV on a centre and 1 point on a share nine times in ten, but another choice of orbitals often changes a share by 10 to 60% of itself, and typically moves a centre by 0.1 eV, or by 0.3 for an early metal's d and 0.7 for a metal's p."}, "notes": ["Our DFT code projects the states on free atoms' orbitals, made orthogonal by Löwdin's method, and our own script averages over energy, so counts and shares are approximate.", "A shell's centre is the mean energy of the middle 80% of its filled states, over all its element's atoms, and its marks are the means around their 10% and 90% points. Its count includes its share of the bonds, so a formally empty shell has one too.", "Energies are from the Fermi level, and states are counted down to −12 eV, or −17 for Se 4p. A shell may have gaps between its marks, so its centre is a mean and needn't be a level. Weight in a distant band can pull a mark far out, and the centre too.", "Densities of states are of both spins, and are converged to about 5%, except beside narrow peaks and in dips. Those at the Fermi level are averaged over about 0.1 eV, so beside a steep edge they take in its tail.", "The rest of the states lies in shells that aren't named, such as most elements' outer s, or in no orbital, as between the atoms. Most metals' empty p shells aren't projected on, so their neighbours' counts and shares take in part of that weight.", "These states are calculated without spin–orbit coupling, which would split Se 4p.", "The remaining notes are on the crystal's structure and ground state.", "Without a U, r²SCAN can turn an insulating sulfide or selenide with moments into a metal, as r²SCAN did GaV₄S₈ in our tests, though most such metals had no gap in HSE06 either.", "r²SCAN can give a metal moments that are too large, or that the real one lacks, and can choose the wrong order."], "caution": "The crystal's structure or ground state is in some doubt; see the notes after the results.", "structure": {"origin_choice": 2, "cell": {"a": 10.754}, "sites": [["Ag", "8a", 0.125, 0.125, 0.125], ["Mn", "16d", 0.5, 0.5, 0.5], ["Se", "32e", 0.2629, 0.2629, 0.2629]], "relaxed_in": "r²SCAN", "starting_structure": "a calculated one, made by putting other elements into a structure from the Materials Project or the Crystallography Open Database and relaxing it with the learned potential PET-OMat"}, "values": {"filled_shells": {"Ag 4d": {"electrons_per_atom": 9.7, "centre_eV": -4.13, "lower_mark_eV": -5.2, "upper_mark_eV": -2.2}, "Mn 3d": {"electrons_per_atom": 5.3, "centre_eV": -3.64, "lower_mark_eV": -4.9, "upper_mark_eV": -2.0}, "Se 4p": {"electrons_per_atom": 4.7, "centre_eV": -3.3, "lower_mark_eV": -5.5, "upper_mark_eV": -1.0}}, "states_at_the_fermi_level_per_eV_per_atom": 0.38, "mean_states_per_eV_per_atom_in_ranges_from_the_fermi_level": {"−1.5 to 0 eV": 0.41, "−0.3 to 0 eV": 0.33, "0 to 0.3 eV": 0.41, "0 to 1.5 eV": 0.44}, "shares_at_the_fermi_level_percent": {"Se 4p": 67, "Mn 3d": 23, "Ag 4d": 4, "the rest": 5}, "states_at_the_fermi_level_per_eV_per_atom_of_its_element": {"Ag 4d": 0.11, "Mn 3d": 0.31, "Se 4p": 0.45}}, "ground_state": {"method": "r²SCAN", "program": "our DFT code", "energy_above_hull_meV_per_atom": 0, "magnetic_order": "ferromagnetic"}, "notes_on_the_results": {"notes": ["Within 1.5 eV of the Fermi level the density of states, per eV and atom and averaged over about 0.1 eV, is highest (0.74) at the upper end of that range. Within 1.5 eV of the Fermi level it is lowest (0.32) at −0.60 eV.", "The remaining notes are on the crystal's structure and ground state.", "The Mn ions lie on a symmetry axis and, by a rough count from the net moment, may have their d level partly filled, and no run started from a Jahn–Teller distortion that alternates from ion to ion. So r²SCAN could have missed a gap that needs such a distortion, or an order of the orbitals or charges."]}, "run_times": {"this_property": ["Our DFT code, r²SCAN single point with density of states (14 atoms, 6×6×6 k-mesh, 11×11×11 k-mesh for the density of states, spin-polarised): 93 s on 16 vCPUs (Intel Xeon)."]}}